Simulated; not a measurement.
{"defect": "a regular Si atom, as a place where a carrier may trap itself", "place": "1.8 Å into the amorphous Si₄O₅N₂ from interface 1, Si(001) under Si₄O₅N₂", "stack": "Si₄O₅N₂ on Si(001)", "series": ["regular sites of one stack as traps, in a stack of Si₄O₅N₂ on Si(001)"], "model": "The clean cell has 236 atoms and is 11.5 × 11.5 Å in the plane. It repeats 18 Å of Si and 11 Å of amorphous Si₄O₅N₂, with no vacuum. In the plane the Si has r²SCAN's lattice constant (a = 5.444 Å). The film is one small, fully bonded network of about 2.4 g/cm³, which stands in for the glass. The channel's atoms with one, two and three bonds to O or N number 4, 4 and 1 at interface 1, and 4, 5 and 3 at interface 2. The cell is one of 48 networks that were annealed by switching bonds under a model of springs, with six H atoms on chosen sorts of site. The learned potential PET-MAD relaxed the lowest, and r²SCAN chose among eight for a low energy, a clean gap, a small field in the channel and a usual density. The cell was aged until 47 anneals and pushes with PET-MAD proposed nothing that r²SCAN put 0.01 eV lower. r²SCAN then relaxed its atoms and its period. A real interface has many local structures, and this is only one.", "method": "Plane-wave PAW DFT in our DFT code, with waves that fade out about a cutoff of 510 eV and end at 561, the one k-point (¼, ¼, ¼) and 0.01 eV of Gaussian smearing. The meta-GGA r²SCAN and the screened hybrid HSE06 each relaxed all the atoms, at a fixed lattice. The learned potential PET-MAD, which knows no charge, relaxed 40 starts near this site and proposed 7 forms. Rough neutral single points, and then the relaxed states' orbitals, suggested which charges could be stable with the Fermi level between about -1.6 and 2.7 eV on HSE06's scale below. No charge past ±4 was tried, nor past ±2 in a cell that differs from the clean one only by an O atom or an added H. r²SCAN relaxed the likeliest forms, and some that were built by rule, with the charge +2, +1, 0 or −1. In each charge that it held, it also relaxed any new form among the lowest two that another learned potential found from those forms and 32 or more distortions. That search had two rounds, whose starts and forms are counted together, repeats included. The second had more and other distortions, and handed up to twice as many forms to r²SCAN. HSE06 relaxed the lowest of them and further starts, with the charge 0 or −1. Each charge's lowest state was then solved again, in every functional, with a free spin and a search for lower electronic states. A charge counts only if it stays at the defect. Its periodic images are removed by this study's own solution of Komsa and Pasquarello's model, with a Gaussian charge and a fitted dipole between layers of calculated permittivity, lined up at the far atoms. As a check, HSE06 relaxed each state again in a cell of twice the area, without that search. A layer's band edges are calculated apart, in the same functional on a k-mesh, and lined up by the potential at its inner atoms. They are the bulk material's, and lack a thin layer's confinement, though a monolayer's are those of the lone sheet. A crystal's have r²SCAN's shift from spin–orbit coupling, which nothing else has, and a glass's lie in the tails of its bands. No energy has vibrations or temperature.", "known_errors": "Against 10 measured levels of dangling bonds at Si and SiC under SiO₂, HSE06 was 0.58 eV off on average (28% of the gap). That failed our check, as it did no better between like cases than predicting no change. On Si its +1/0 levels were on average 0.31 eV too low (28%), and its 0/−1 levels 0.13 eV too high (12%). On SiC those of a C adatom over a second-layer C, which may not be the measured centre, were 2.01 eV too high (62%). Against 46 measured levels of main-group defects in bulk crystals, placed in the middle of such stacks' channels, HSE06 gave a value for 43, and was 0.13 eV off on average (7% of the gap). That missed our marks, but beat predicting no change between like cases. Against 24 measured levels of transition metals placed likewise, HSE06 was 0.18 eV off on average (13% of the gap). That passed our check. Against 9 measured levels in insulators, which are less surely assigned, HSE06 gave a value for 7, and was 0.54 eV off on average (8% of the insulator's calculated gap), mostly too low. That missed our marks, but beat predicting no change between like cases. Against 36 measured valence offsets at insulators, HSE06 was 0.73 eV off on average (36% of their size), mostly too low. That missed our marks, but beat predicting no change between like cases. HSE06's isotropic hyperfine couplings were a median of 22% from 9 measured ones. That missed our marks, but beat predicting no change between like cases. A 4×4 k-mesh moved r²SCAN's formation energies of seven defects by up to 0.03 eV (about 1%) in a stack on Si that is 12 Å wide, and a Si vacancy's by 0.18 eV (about 5%) in one of 11 Å. The search for forms had one round unless the method says two, and it can miss a lower one, above all in a glass. After one round, a harder search put some charge over 0.1 eV lower in r²SCAN in 18 of 70 random defects, by 0.55 eV on average (19% of those formation energies) and up to 1.3. After two, a third round did so in 8 of 50 others, by 0.47 eV on average (23% of those formation energies) and up to 1.0. A state with fewer than two unpaired electrons had our DFT code's light search for lower electronic states, and its standard one lowered none of 180 such states. In 139 defects, VASP's r²SCAN levels on the same structures differed by 0.02 eV on average (0.8% of the first layer's HSE06 gap).", "notes": ["In r²SCAN charge 0 lies 1.13 eV lower, by its relaxation alone, once the clean stack itself has rebonded, which r²SCAN's values leave out and the other functionals' include. So its levels and U with that charge don't compare with theirs.", "The clean stack has this site as it stands, so the formation energies are only those of charging or reshaping it.", "None of the other charges that were tried gave HSE06 a deep level in that range. This cell can't show a shallow level.", "The defect may have further levels in its own layer's wider gap, since a charge whose orbital lies in the bands of Si can't be kept on it here."], "conventions": "Edges, levels and orbitals count from each functional's own valence edge of Si, where that layer comes nearest to the defect. A formation energy has the Fermi level there. Atoms keep their numbers in the clean stack. The near atoms' places count from the defect's centre, with z across the layers. Each is at its periodic image nearest that, so a bond may cross the cell's edge. An IAO charge is an atom's charge in our DFT code's intrinsic atomic orbitals.", "the_site_in_the_clean_stack_in_HSE06": {"atoms": [{"atom": "Si163", "bonds_angstrom": ["N 1.736", "N 1.757", "N 1.761", "N 1.779"], "bond_angles_degrees": [87.4, 105.2, 106.3, 106.6, 112.8, 135.0], "iao_charge": 1.47}]}, "band_edges_eV": {"HSE06": {"Si": {"valence": 0.0, "conduction": 1.13}, "amorphous Si₄O₅N₂": {"valence": -2.44, "conduction": 3.57}}, "HISS": {"Si": {"valence": 0.0, "conduction": 1.41}, "amorphous Si₄O₅N₂": {"valence": -2.76, "conduction": 4.1}}, "TASK": {"Si": {"valence": 0.0, "conduction": 1.0}, "amorphous Si₄O₅N₂": {"valence": -2.32, "conduction": 4.3}}, "r²SCAN": {"Si": {"valence": 0.0, "conduction": 0.76}, "amorphous Si₄O₅N₂": {"valence": -2.04, "conduction": 3.0}}, "G₀W₀ from HSE06, in the bulk crystal, on HSE06's scale, with no like correction to the defect's levels": {"known_error": "G₀W₀'s edges aren't shown to be better than the hybrids'. It has no vertex terms or vibrations, its gap of Si is 1.41 eV, or 26% over the 1.12 measured at room temperature, and a start from r²SCAN made seven crystals' gaps 6 to 15% narrower.", "Si": {"valence": -0.55, "conduction": 0.86}}}, "lowest held charges as the Fermi level rises through the gap of Si": {"HSE06": ["0"], "HISS": ["0"], "TASK": ["0"], "r²SCAN": ["0"]}, "charge_states": [{"charge": "0", "formation_energy_eV": {"HSE06": 0.0, "HISS": 0.0, "r²SCAN": 0.0}, "in_HSE06": {"net_spin_moment_mu_B": 0, "atoms": [{"atom": "Si163", "bonds_angstrom": {"N139": 1.736, "N125": 1.757, "N140": 1.761, "N132": 1.779}, "bond_angles_degrees": [87.5, 105.2, 106.3, 106.5, 112.8, 134.9], "iao_charge": 1.47, "iao_charge_in_the_clean_stack": 1.47}], "largest_move_of_a_host_atom_angstrom": {"within 5 Å": 0.0, "beyond": 0.01}, "included_correction_for_periodic_images_eV": 0.0, "near_atoms_angstrom": {"Si163": [0.0, 0.0, 0.0], "N139": [-0.98, -1.42, -0.18], "N125": [1.11, 0.02, -1.36], "N140": [0.83, -0.16, 1.55], "N132": [-1.06, 1.2, 0.78], "Si147": [-0.66, 0.28, 2.28], "Si167": [2.51, -0.14, 1.44], "H148": [-1.64, -0.81, 2.29], "Si182": [2.36, 1.27, -1.19], "Si160": [-0.11, -2.93, -0.24], "Si113": [1.04, -1.36, -2.48], "O188": [2.87, 0.98, 0.31], "Si118": [-2.69, -1.37, -0.44], "Si180": [-2.62, 1.72, 0.23], "O207": [0.82, -2.75, -1.58], "O205": [1.5, 2.62, -1.46], "O215": [0.88, -3.16, 1.02]}}, "change of HSE06's formation energy in a cell of twice the area, eV": 0.0}], "charges_tried_and_not_held": {"HSE06": {"−1": "an electron lay in the stack's own empty states, wholly or in part"}, "r²SCAN": {"+2": "the charge or a change of bonds went elsewhere in the stack", "+1": "the charge or a change of bonds went elsewhere in the stack", "−1": "an electron lay in the stack's own empty states, wholly or in part"}}, "run_times": ["r²SCAN relaxation in our DFT code, 9 runs (236 atoms): 60 to 486 s each on 16 vCPUs (AMD EPYC, Intel Xeon, Intel Xeon 6975P-C).", "search of the defect's forms with the learned potential PET-MAD, 2 runs (236 atoms): 195 to 269 s each on 16 vCPUs (AMD EPYC).", "r²SCAN single point with a search for lower states in our DFT code, 2 runs (236 atoms): 93 to 178 s each on 16 vCPUs (AMD EPYC, AMD EPYC 9755).", "r²SCAN rough single points on the proposed forms in our DFT code, 2 runs (236 atoms): 101 to 174 s each on 16 vCPUs (Intel Xeon).", "relaxations with a learned potential, and not DFT, 2 runs (236 atoms): 8 s each on one shared H100.", "HSE06 relaxation in our DFT code, 3 runs (236 atoms): 245 to 1,660 s each on 16 vCPUs (AMD EPYC, Intel Xeon, Intel Xeon 6975P-C).", "HSE06 single point with a search for lower states in our DFT code (236 atoms): 29 s on one H200.", "HSE06 single point with a search for lower states in our DFT code (236 atoms): 36 s on one H100.", "HISS single point with a search for lower states in our DFT code (236 atoms): 44 s on one H100.", "HISS single point with a search for lower states in our DFT code (236 atoms): 48 s on one H200.", "TASK single point with a search for lower states in our DFT code (236 atoms): 13 s on one H100.", "TASK single point with a search for lower states in our DFT code (236 atoms): 90 s on 16 vCPUs (AMD EPYC).", "HSE06 relaxation in our DFT code (472 atoms): 36 s on one H200.", "HSE06 relaxation in our DFT code (472 atoms): 23 s on one H100."]}